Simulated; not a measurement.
{"formula": "RuRh3", "space_group": "Pm-3m", "property": "plasma frequency and Fermi velocity", "method": {"name": "r²SCAN", "program": "The DFT code and BoltzTraP2 26.3.1", "known_error": "In our tests on 28 metals, its plasma frequencies missed the measured ones by 13% in the median and were mostly too high, most of all in the magnets Fe and FeSn, at 1.7 and 2.6 times the measured."}, "notes": ["BoltzTraP2 interpolated the bands from 330 irreducible k-points. The sums over the Fermi surface are at 300 K, without spin–orbit coupling. The plasma frequency is Drude's, unscreened. All electrons are taken to have one mean free path λ, which isn't calculated. Correlations that make electrons heavier are left out."], "caution": "The crystal's structure or ground state is in some doubt; see the notes after the results.", "values": {"plasma_frequency_eV": 8.9, "rms_fermi_velocity_1e5_m_per_s": 6.03, "resistivity_times_mean_free_path_1e-16_ohm_m2": 3.93}, "structure": {"cell": {"a": 3.794}, "sites": [["Ru", "1a", 0, 0, 0], ["Rh", "3c", 0, 0.5, 0.5]], "relaxed_in": "r²SCAN", "starting_structure": "a calculated one from the Materials Project"}, "ground_state": {"method": "r²SCAN", "program": "dft", "energy_above_hull_meV_per_atom": 44, "magnetic_order": "none"}, "notes_on_the_results": {"notes": ["On their own k-mesh, these sums have 1.14 states per eV and atom at the Fermi level.", "The remaining notes are on the crystal's structure and ground state.", "Another structure of this formula, one built by analogy with a form of RuIr₃, in space group I4/mmm, lies 10 meV per atom below the crystal."]}, "run_times": {"this_property": ["r²SCAN single point with band energies, 5 runs (4 atoms, 864 k-points): from 6 s (bands at 60 k-points) to 11 s (bands at 320 k-points) on 4 vCPUs (AMD EPYC), summing to 45 s.", "BoltzTraP2, band interpolation and Boltzmann transport, 3 runs (4 atoms): from 14 s (8 bands, 60 irreducible k-points) to 18 s (9 bands, 330 irreducible k-points) on 4 vCPUs (AMD EPYC), summing to 48 s.", "Together these used 6.2 vCPU-minutes."]}}